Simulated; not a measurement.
{"step": "AlH(CH3)2Cl* + RuCl3* → Al(CH3)2Cl* + RuHCl3*", "face": "RuAl(110)", "about": "Part of a network of reactions for the thermal atomic layer deposition of RuAl on itself. The slab was cut from the crystal at rev-vdW-DF2's lattice (a = 2.993 Å), and is 6.3 Å thick, with its lowest 50% of atoms held and Al and Ru outermost. In rev-vdW-DF2 its surface energy is 42% above that of the lowest face that was tried, (100), at chemical potentials midway between those of the film's equilibria with its two neighbouring solids. In rev-vdW-DF2's tests of this slab with Cl, CO and an adatom, a finer k-mesh than the energies' moved an energy of adsorption by up to 0.007 eV (0.4%), a wider cell (where the site was the same) by 0.01 eV (0.6%), and more held layers by 0.05 eV (2.7%), where the percentages are of those energies' mean size. The clean slab has no moment in rev-vdW-DF2, but r²SCAN+rVV10 has a magnetic state that is 1 meV an atom lower, which isn't used.", "method": "Plane-wave PAW DFT in our DFT code. rev-vdW-DF2 made the structures and vibrations, from starts that learned potentials proposed, and r²SCAN+rVV10, optB88-vdW and RPBE are single points on those structures. optB88-vdW is close kin to rev-vdW-DF2, so their agreement shows little, and RPBE has no dispersion, so it binds large fragments too weakly. A star marks what is adsorbed. Each fragment is alone in its cell on a clean face, where a film that grows is crowded and rough. Energies are electronic, with no zero-point energy unless they say so. The slab is Al32Ru32, with its lowest 32 atoms held, in a cell of 1.01 nm² by 22.5 Å, with a dipole correction. Its k-mesh is 2×2 shifted for structures and 3×3 for energies, which are extrapolated from a Gaussian smearing of 0.2 eV. Each energy had a search for lower electronic states. rev-vdW-DF2's also tested for a magnet, and the other methods have spin only where it found one. Wavenumbers are with the slab held still, so by the reduced mass the stretch of a bond to one of its atoms is too low, by up to about half where that atom is much the lighter. Reactants and products are each at their lowest found, and apart, from runs that aren't among those timed here. For a metal complex that any cycle doses, a whole silane, H2, O2, O3 and N2O, that is only among the forms in which it lands from the gas. Atoms count as bonded within 1.22 times the sum of their covalent radii plus 0.1 Å, and hollows of different stacking aren't told apart.", "search": "The learned potential PET-MAD began 18 scans and 40 guesses with the bonds half made, and refined the lowest, which it also tried at 24 other places. Another learned potential climbed from 32 copies of the lowest tops. DFT tried 1 of the lowest paths, and a lower one may exist. Moves between sites and conformers are taken to be faster than the step. One calculator jumped between all these structures, which is the likely cause of any warning on its trajectory's energy.", "known_errors": ["Against 15 barriers of small molecules on Ru, Rh, Ir and NiAl, derived from measurements (three are those of functionals that match molecular beams, one of them RPBE), the mean absolute error was 0.41 eV (46% of the mean size) in rev-vdW-DF2, 0.50 (55%) in r²SCAN+rVV10, 0.35 (39%) in optB88-vdW and 0.16 (18%) in RPBE. On average rev-vdW-DF2 put the 7 from the gas 0.56 eV (77%) too low, the 5 splittings on the surface 0.29 eV (31%) too low and the 3 recombinations 0.28 eV (22%) too high. In rev-vdW-DF2, 29 differences between them of over 0.2 eV (0.87 on average) were 58% off, and 86% had the right sign. So rev-vdW-DF2 missed our pass mark (0.2 eV and 25%, with differences under 50% off and 85% right in sign). RPBE met it. Trends between faces are barely tested. No measured case had a halogen, a precursor or a large ligand, or was on Mo or a silicide.", "In all 26 whole reactions that were checked against tabulated enthalpies (of metal halides, carbonyls and RuO₄), all four methods put the way from the gaseous precursor to the film too far uphill, by a mean 1.6 to 1.9 eV a molecule (47% to 57% of the mean size). Their spread doesn't show this error, and how it's shared among the steps is unknown.", "A random 162 steps were searched again on PET-MAD alone, about three times as hard and from another seed. In rev-vdW-DF2 its top was over 0.1 eV lower (about 14% of a typical barrier) in 24, and that much higher in 11. Only 10 of the lower ones were converged saddles that lead to the products, and those were at most 0.5 eV lower.", "As a test of the program alone, VASP made r²SCAN+rVV10 single points on the same structures for 1099 steps of smaller fragments without spin. Its barriers differed from our DFT code's by a mean 0.004 eV (0.6% of their mean size), and by at most 0.03."], "outcome": "The top is a saddle that was converged on DFT's forces, with a negative curvature along its mode. DFT relaxations from its two sides gave the structures before and after it. Those could stop at 0.05 eV/Å, so either may be a shelf and no true minimum. The Al–H distance is already 2.04 Å in the minimum before this saddle, which is past what counts as a bond. ", "top_above_the_reactants_eV": {"rev-vdW-DF2": -0.11, "r²SCAN+rVV10": -0.13, "optB88-vdW": -0.19, "RPBE": 0.0, "range": "0.19 eV, 177% of their mean size (0.08 eV without RPBE)"}, "reaction_energy_eV": {"rev-vdW-DF2": -0.66, "r²SCAN+rVV10": -0.58, "optB88-vdW": -0.76, "RPBE": -0.87, "range": "0.29 eV, 40% of their mean size (0.18 eV without RPBE)", "signs": "agree"}, "rates": {"about": "By transition-state theory, at kT/h over the highest in free energy of the top and the two sides, with no tunnelling, diffusion or count of equivalent paths. Where two fragments meet, a constant is per site, and is to be multiplied by both coverages. The adsorbate's atoms vibrate harmonically on a rigid slab, with imaginary modes and those under 50 cm⁻¹ raised to that, which understates the entropy of what is loosely bound.", "°C": [200, 300, 400], "forward": {"rev-vdW-DF2_zero_point_change_to_the_top_eV": -0.01, "rev-vdW-DF2_prefactor_over_the_top_at_300_°C_per_s": "2.4e+11", "log10_rate_constant_per_s": {"rev-vdW-DF2": [12.7, 12.4, 12.3], "r²SCAN+rVV10": [12.9, 12.6, 12.4], "optB88-vdW": [13.0, 13.1, 12.9], "RPBE": [11.5, 11.4, 11.4], "range": [1.5, 1.7, 1.5], "range_without_RPBE": [0.3, 0.7, 0.6]}}, "backward": {"rev-vdW-DF2_zero_point_change_to_the_top_eV": -0.05, "rev-vdW-DF2_prefactor_over_the_top_at_300_°C_per_s": "1.9e+11", "log10_rate_constant_per_s": {"rev-vdW-DF2": [6.0, 6.9, 7.6], "r²SCAN+rVV10": [7.1, 7.8, 8.3], "optB88-vdW": [5.3, 6.7, 7.5], "RPBE": [2.5, 4.1, 5.1], "range": [4.6, 3.7, 3.2], "range_without_RPBE": [1.8, 1.1, 0.8]}}}, "in_rev-vdW-DF2": {"apart": {"AlH(CH3)2Cl*": "Al to 1 Al and 2 Ru; C to 1 Ru; Cl to 1 Al and 2 Ru; H to 1 Al and 2 Ru", "RuCl3*": "Ru to 2 Al and 2 Ru; Cl to 1 Ru; Cl to 2 Ru (×2)", "Al(CH3)2Cl*": "Al to 1 Al and 2 Ru; C to 1 Ru; Cl to 1 Ru", "RuHCl3*": "Ru to 1 Al and 2 Ru; Cl to 1 Ru (×3); H to 1 Ru"}, "along_the_path": {"before": {"eV_against_the_top_on_the_structures_mesh": -0.43, "parting_Al1–H11_Å": 2.04, "forming_H11–Ru12_Å": 3.67, "bonded": "Al to 2 Al and 2 Ru; C to 1 Ru; H to 1 Ru; Ru to 1 Al and 2 Ru; Cl to 1 Ru (×3)"}, "top": {"eV_against_the_top_on_the_structures_mesh": 0.0, "parting_Al1–H11_Å": 2.34, "forming_H11–Ru12_Å": 1.94, "bonded": "Al to 1 Al and 2 Ru; C to 1 Ru; H to 1 Al and 1 Ru; Ru to 1 Al and 2 Ru; Cl to 1 Ru (×3)"}, "after": {"eV_against_the_top_on_the_structures_mesh": -0.08, "parting_Al1–H11_Å": 2.31, "forming_H11–Ru12_Å": 1.88, "bonded": "Al to 1 Al and 2 Ru; C to 1 Ru; H to 1 Al and 1 Ru; Ru to 1 Al and 2 Ru; Cl to 1 Ru (×3)"}}, "at_the_top": {"bonds_to_the_slab_Å": {"Al1–Ru(s)": [2.48, 2.63], "Al1–Al(s)": [2.96], "C6–Ru(s)": [2.52], "H11–Ru(s)": [1.74], "H11–Al(s)": [1.95], "Ru12–Al(s)": [2.42], "Ru12–Ru(s)": [2.8, 2.94], "Cl13–Ru(s)": [2.37], "Cl14–Ru(s)": [2.49], "Cl15–Ru(s)": [2.36]}, "own_bonds_Å": {"Al1–C2": 2.05, "Al1–C6": 2.01, "Al1–Cl10": 2.28, "Cl10–Ru12": 2.6, "H11–Ru12": 1.94, "Ru12–Cl13": 2.37, "Ru12–Cl14": 2.43, "Ru12–Cl15": 2.34}, "bader_charge_e": -1.15, "bader_charges_e": {"Al1": 2.17, "C2": -0.67, "C6": -0.74, "Cl10": -0.71, "Ru12": 0.31, "Cl13": -0.44, "Cl14": -0.49, "Cl15": -0.42}, "work_function_eV": {"clean": 4.91, "with_it": 4.98}, "d_band_centre_of_the_bonded_atoms_when_clean_eV": -0.83, "largest_move_of_a_slab_atom_Å": 0.23, "wavenumbers_cm-1": "74i 42 66 68 93 109 123 143 149 157 164 171 189 194 199 222 226 232 241 247 261 279 281 340 434 468 518 553 588 644 669 878 1141 1172 1273 1326 1351 1373 1389 2709 2864 2946 2966 3017 3027", "structure_Å": "Al1 0.00 0.00 2.17; C2 -1.99 -0.25 2.61; H3 -1.72 -0.32 3.68; H4 -2.57 -1.16 2.42; H5 -2.62 0.64 2.47; C6 0.78 1.77 2.69; H7 1.26 2.56 2.06; H8 -0.03 2.30 3.21; H9 1.58 1.49 3.40; Cl10 0.90 -1.56 3.57; H11 -0.11 -2.13 1.21; Ru12 0.64 -3.69 2.10; Cl13 2.99 -3.72 2.39; Cl14 -1.78 -3.88 2.33; Cl15 0.74 -5.99 2.55; Al(s) 1.68 -0.97 -0.07; Ru(s) 0.86 1.49 0.18; Ru(s) -0.93 -1.05 0.12; Al(s) -0.08 -3.48 -0.20; Ru(s) 2.55 -3.41 0.09; Ru(s) 0.77 -5.91 0.19; Ru(s) -2.70 -3.45 0.06"}}, "notes": ["In rev-vdW-DF2, r²SCAN+rVV10, optB88-vdW the top lies below the reactants or the products, so the barrier is only the rise to the higher of those."], "run_times": ["a search for a fragment's poses with the learned potential PET-MAD (75 atoms): 351 s on 16 vCPUs (Intel Xeon).", "a search for a step's saddles with the learned potential PET-MAD (79 atoms): 2,102 s on 16 vCPUs (Intel Xeon).", "rev-vdW-DF2 search for a saddle and its ends in our DFT code, with the learned potential PET-MAD choosing the steps, 2 runs (79 atoms): 176 to 798 s each on 16 vCPUs (AMD EPYC, Intel Xeon).", "rev-vdW-DF2 relaxation of a slab in our DFT code (64 atoms): 22 s on 16 vCPUs (AMD EPYC).", "rev-vdW-DF2 single point on a slab in our DFT code, with a search for lower electronic states, 3 runs (64 to 79 atoms): 40 to 566 s each on 16 vCPUs (AMD EPYC, Intel Xeon).", "r²SCAN+rVV10 single point on a slab in our DFT code, with a search for lower electronic states, 2 runs (64 to 79 atoms): 60 to 368 s each on 16 vCPUs (AMD EPYC, Intel Xeon).", "optB88-vdW single point on a slab in our DFT code, with a search for lower electronic states, 2 runs (64 to 79 atoms): 38 to 61 s each on 16 vCPUs (Intel Xeon).", "RPBE single point on a slab in our DFT code, with a search for lower electronic states, 2 runs (64 to 79 atoms): 22 to 38 s each on 16 vCPUs (AMD EPYC, Intel Xeon).", "searches for saddles and their ends with a learned potential, and not DFT (79 atoms): 39 s on one shared H100.", "rev-vdW-DF2 force constants of an adsorbate by finite differences in our DFT code, 3 runs (79 atoms): 327 to 371 s each on 16 vCPUs (AMD EPYC, Intel Xeon)."]}